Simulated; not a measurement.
{"formula": "Ni3AlSi2", "space_group": "P-3m1", "property": "optical response and colour of a metal", "method": {"name": "r²SCAN", "program": "dft", "known_error": "In our tests on 21 metals, its reflectance near 633 nm missed the measured one by 4 percentage points in the median, but by 19 to 28 in copper, TiN and AuAl₂, and in an earlier test by 38 in VN."}, "notes": ["The spectrum is that of independent particles, without local fields or spin–orbit coupling. The free electrons' damping isn't calculated, but taken as 0.1 eV. The transitions between bands are smeared by 0.1 eV, and their lifetimes, which would smooth peaks and dips, are left out.", "A reflectance is a flat surface's at normal incidence, and the colour is that of its mirror reflection in daylight. They and ε are means over polarisations. The film is free-standing and has that mean ε, and the sunlight is AM1.5G. The sphere is far smaller than the wavelength, and a value for a range is a mean over photon energy.", "The lowest plasmon is taken as the first energy at which ε₁ rises through zero with an ε₂ under 2, or under 5 if that zero is sharp. The strongest peak of energy loss can lie far higher. Over 8 eV ε₁ often grazes zero, so the plasmon can be many eV wide, and another zero could have counted. Its energy hasn't been tested against measurement."], "structure": {"cell": {"a": 3.964, "c": 4.887}, "sites": [["Ni", "1a", 0, 0, 0], ["Ni", "2d", "1/3", "2/3", 0.3023], ["Al", "1b", 0, 0, 0.5], ["Si", "2d", "1/3", "2/3", 0.8156]], "relaxed_in": "r²SCAN", "starting_structure": "a calculated one from the Alexandria database"}, "values": {"unscreened_plasma_energy_of_free_electrons_eV": 6.21, "least_unscreened_plasma_energy_over_polarisations_eV": 5.85, "polarisation_of_plasmon_and_onset": "none, as they are those of the mean ε", "lowest_plasmon_eV": 20.65, "interband_onset_eV": null, "reflectance_percent": {"450 nm": 49, "550 nm": 57, "633 nm": 57, "650 nm": 57}, "permittivity_at_633_nm": {"ε1": -2.8, "ε2": 21}, "interband_ε2": {"0.5 eV": 11, "0.75 eV": 7.4, "1 eV": 12, "1.25 eV": 20, "1.5 eV": 28, "2 eV": 20, "3 eV": 10, "5 eV": 9.4}, "plasmonic_quality_−ε1/ε2_at_633_nm": 0.14, "colour_CIELAB": {"L*": 80, "a*": -2, "b*": 7, "C*": 7}, "sunlight_absorbed_by_an_opaque_piece_percent": 40, "daylight_through_a_10_nm_film_percent": 25, "width_of_hyperbolic_range_eV": 0.0, "absorption_of_a_small_sphere_in_water_um2_per_um3": {"400 to 700 nm": 19, "700 to 1350 nm": 6.1}, "mean_interband_ε2_from_800_to_2500_nm": 15}, "ground_state": {"method": "r²SCAN", "program": "dft", "energy_above_hull_meV_per_atom": 88, "magnetic_order": "none"}, "notes_on_the_results": {"notes": ["The free electrons' plasma energy is 6.21 eV (6.4 across c and 5.9 along c). The mean ε₁ first rises through zero at 1.20 eV, but with an ε₂ of 21 that is too damped to count as a plasmon. The lowest zero that is sharp, or has little loss, is the plasmon at 20.65 eV.", "Up to 8 eV, the mean ε₂ of the transitions between bands has local peaks of 28 at 1.5 eV and 18 at 6.6 eV. It is already over 1 at 0.3 eV, the lowest energy that is looked at, so no onset is given. A clear window, in which it stays under 1 just above the plasmon, is looked for only where the plasmon lies under 5 eV.", "At 633 nm, depending on the polarisation, it reflects 55% across c and 61% along c, a contrast of 7 points by the unrounded values.", "Between 0.5 and 5 eV, a small sphere of it in water absorbs with its most prominent peak at 4.12 eV, where its cross-section for each volume is 43 μm² per μm³ and ε is 1.2 + 6.9i for the polarisation that absorbs most. The sphere's plasmon needs ε₁ near −3.5 and a small ε₂.", "From 2.92 eV to 3.30 eV, ε₁ is negative for one polarisation and positive for another, and that is the widest of several such stretches. But to count as hyperbolic it has to be larger in size than ε₂ in both, and no such range is 0.05 eV wide. Within that stretch it comes nearest at 3.13 eV, where ε is −0.70 + 9.8i across c and 0.67 + 9.9i along c."]}, "run_times": {"this_property": ["r²SCAN single point with independent-particle optics (6 atoms, 972 k-points, 71 bands, k·p interpolation between the k-points): 62 s on 4 vCPUs (AMD EPYC)."]}}